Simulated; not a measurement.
{"film": "amorphous In₂O₃", "defect": "an oxygen vacancy", "method": "Plane-wave PAW DFT in VASP 6.6.1, with the potentials In_d, Ga_d_GW, Zn, O and H, at 450 eV, in a periodic amorphous cell of about 72 metal atoms, made self-consistent at the one k-point (¼, ¼, ¼). Each run begins with a rough one in PBEsol, which in a charged cell gives a BRMIX warning, as it starts from neutral atoms. Every run is a single point at a structure that r²SCAN relaxed in our DFT code, in a cell that a learned potential had quenched. A defect's structure is a minimum from a search about one site. It needn't be the lowest there, nor its charge the stable one. The cell has one defect for about 100 O, and a uniform background cancels any charge. Its O are matched to the perfect film's by the least movement, which also names any vacant site, and a distance from the defect is from the nearest of that site and its H. r²SCAN and LAK are meta-GGAs, and HSE06 is a screened hybrid. A hyperfine coupling, as ESR or ENDOR sees it, is between the cell's one unpaired electron and a nucleus, with the atoms at rest, scalar relativity and no spin–orbit coupling. It has an isotropic (Fermi contact) part and a dipolar one, and its principal values include both. The core's polarisation is included for O, and left out for the metals. The nuclear g-factors are 5.586 for ¹H, −0.758 for ¹⁷O, 1.231 for ¹¹⁵In, 1.344 for ⁶⁹Ga and 0.350 for ⁶⁷Zn, from PySCF's table. An atom's spin is that within its own sphere, so the atoms' spins add up to less than one, and H's small sphere holds only about 37% of a neutral H atom's. The spread is the share of the atoms over which the spin lies, by the participation ratio of their spins' sizes. The pattern's standard deviation is that in field of all the ESR lines together, resolved splittings included, from the couplings of all the cell's In, Ga and H, taken as those isotopes, over all directions, at a g of 2 and in a much greater field. It isn't one line's width, and where one nucleus gives most of it, ESR may see separate lines. In, Ga and Zn count as bonded to O within 2.65, 2.35 and 2.5 Å, and to H within 2.45, 2.2 and 2.25, and H to O within 1.3.", "film's_making": "The film is modelled by 7 cubic, periodic and stoichiometric cells of 180 atoms, with no surface and no hydrogen of their own. A learned potential cooled each from a melt, at 30 K/ps from 1,900 to 700 K, at no pressure. Most compositions were cooled more slowly, but those like this one then tend to crystallise. 5 more of this film's cells were dropped for beginning to crystallise. r²SCAN relaxed the cells to zero pressure, though a cube keeps a shear stress of about 1 GPa, and aged them: it put a vacancy (neutral, and +2) or a proton at each O, or a hydride beside each metal atom, relaxed, undid that and relaxed again, and kept any form that was over 0.04 eV lower with no O–O or metal–metal bond. A wider search can still find lower ones. A sputtered or ALD film isn't made so, and its structure may differ.", "known_errors": "Such a form is almost never the stable one, and many sites have none. Of about 2,100, 99% lay over the mean of the two neighbouring charges in HSE06, and a neutral H atom by 1.7 to 3.2 eV. In eight small radicals in r²SCAN, each element's largest principal values were on average within 3% of those of PySCF with all electrons. In another, whose spin lies in a p orbital of O, r²SCAN's isotropic part there was 50% too large, and HSE06's 4%. At a Zn with spin in its d shell, the core's term that is left out can exceed the isotropic coupling. In six defects' cells in r²SCAN, four k-points moved the largest isotropic coupling by at most 3%, though in three the gap closed, so a larger cell, which wasn't tried, might not hold the electron so. LAK's and HSE06's values are at r²SCAN's structure, and would differ at their own. No second code has repeated a film.", "lab_check": "Against the largest principal values at ten nuclei, of interstitial Zn in ZnSe, H in CaF₂, muonium in MgO and the radicals ZnH, GaO and InO, HSE06's median miss was 5%, with eight within 30%, which passes our bars of 15% and three quarters. r²SCAN's was 5%, and LAK's 6%. But the only Ga and In among them, in GaO and InO, were 46 and 68% too small in HSE06, 30 and 44% in r²SCAN, and 10 and 12% in LAK. We found no measured coupling of a vacancy, or in a film.", "series": "Hyperfine couplings: oxygen vacancies in amorphous In₂O₃", "cell": {"name": "cell 6, site 78", "atoms_with_no_defect": "In72 O108", "side_Å": 13.45, "film's_density_g/cm³": 6.77}, "charge": "+1", "metals_about_the_vacant_site_in_the_perfect_film": "In4", "atoms_within_4_Å_of_the_defect_or_described_below,_by_their_numbers_in_this_cell,_xyz_in_Å": "the vacant site: 0.00 0.00 0.00; In 64: -0.57 -0.34 1.87; In 58: -1.31 -0.34 -1.71; In 41: 1.93 -1.04 -0.73; O 170: 1.34 -1.14 1.55; O 85: 0.70 -0.46 -2.44; O 119: 0.62 1.47 2.04; In 33: 1.12 2.42 0.06; O 160: 2.63 0.91 0.02; O 122: -0.03 2.38 -1.63; O 167: 0.75 -2.89 -0.66; O 115: -2.42 -1.99 -0.88; O 163: -1.93 -2.01 1.68; O 96: -2.81 1.03 -1.65; In 59: 2.61 0.54 2.16; In 10: -1.17 -3.44 0.17; O 150: -1.90 3.15 1.51; In 2: -1.91 -2.92 3.55", "about_this_form": ["In r²SCAN this form's highest filled level lies over the conduction edge or within 0.6 eV of it, so in a larger cell the band may take its electrons."], "electrons": "one more than O²⁻, OH⁻, H⁻ and H₂ need", "energy_over_the_mean_of_the_two_neighbouring_charges'_forms_in_HSE06_in_dft,_which_is_positive_if_this_form_is_never_the_stable_one_eV": 0.7, "spin's_spread": {"r²SCAN": 0.091, "LAK": 0.076, "HSE06": 0.072}, "atom_with_the_most_spin_in_its_sphere": {"r²SCAN": "In 64", "LAK": "In 64", "HSE06": "In 64"}, "nuclei,_which_are_any_H_and_the_atoms_with_the_most_spin_or_contact_density": [{"nucleus": "¹¹⁵In of atom 64", "neighbours": "O at 2.09, 2.10, 2.16 and 2.18 Å; nearest metal In at 3.31 Å", "from_the_defect_Å": 1.98, "in_the_perfect_film": "O at 2.10, 2.12, 2.13, 2.15 and 2.20 Å; nearest metal In at 3.24 Å", "moved_from_there_Å": 0.32, "spin_in_s,_p_and_d": {"r²SCAN": "0.057 0.044 0.008", "LAK": "0.061 0.051 0.007", "HSE06": "0.067 0.044 0.008"}, "isotropic_coupling_MHz": {"r²SCAN": 1735, "LAK": 1753, "HSE06": 1871}, "principal_values_MHz": {"r²SCAN": [1683, 1689, 1833], "LAK": [1694, 1699, 1867], "HSE06": [1816, 1821, 1978]}}, {"nucleus": "¹¹⁵In of atom 58", "neighbours": "O at 2.04, 2.14, 2.15 and 2.16 Å; nearest metal In at 3.21 Å", "from_the_defect_Å": 2.18, "in_the_perfect_film": "O at 2.06, 2.12, 2.19, 2.20 and 2.20 Å; nearest metal In at 3.24 Å", "moved_from_there_Å": 0.09, "spin_in_s,_p_and_d": {"r²SCAN": "0.029 0.024 0.007", "LAK": "0.029 0.027 0.008", "HSE06": "0.033 0.025 0.008"}, "isotropic_coupling_MHz": {"r²SCAN": 861, "LAK": 828, "HSE06": 914}, "principal_values_MHz": {"r²SCAN": [827, 831, 924], "LAK": [789, 794, 902], "HSE06": [878, 882, 983]}}, {"nucleus": "¹⁷O of atom 170", "neighbours_(and_how_many_O_each_metal_has)": "In at 2.09 Å (4 O), In at 2.19 Å (5 O), In at 2.37 Å (6 O), In at 2.46 Å (6 O)", "from_the_defect_Å": 2.35, "in_the_perfect_film": "In at 2.10 Å (5 O), In at 2.19 Å (5 O), In at 2.40 Å (6 O), In at 2.41 Å (6 O)", "moved_from_there_Å": 0.82, "spin_in_s,_p_and_d": {"r²SCAN": "0.004 0.044 0.000", "LAK": "0.004 0.048 0.000", "HSE06": "0.005 0.043 0.000"}, "isotropic_coupling_MHz": {"r²SCAN": -35.8, "LAK": -37.4, "HSE06": -39.0}, "principal_values_MHz": {"r²SCAN": [-27.3, -27.4, -52.6], "LAK": [-28.7, -28.9, -54.5], "HSE06": [-30.1, -30.2, -56.8]}}, {"nucleus": "¹⁷O of atom 96", "neighbours_(and_how_many_O_each_metal_has)": "In at 2.04 Å (4 O), In at 2.22 Å (6 O), In at 2.29 Å (6 O), In at 2.42 Å (6 O)", "from_the_defect_Å": 3.42, "in_the_perfect_film": "In at 2.06 Å (5 O), In at 2.24 Å (6 O), In at 2.27 Å (6 O), In at 2.39 Å (6 O)", "moved_from_there_Å": 0.03, "spin_in_s,_p_and_d": {"r²SCAN": "0.002 0.034 0.000", "LAK": "0.003 0.038 0.000", "HSE06": "0.003 0.033 0.000"}, "isotropic_coupling_MHz": {"r²SCAN": -21.0, "LAK": -22.5, "HSE06": -22.0}, "principal_values_MHz": {"r²SCAN": [-14.4, -14.6, -34.0], "LAK": [-15.4, -15.7, -36.3], "HSE06": [-15.3, -15.4, -35.2]}}, {"nucleus": "¹¹⁵In of atom 2", "neighbours": "O at 2.06, 2.08, 2.11 and 2.16 Å; nearest metal In at 3.32 Å", "from_the_defect_Å": 4.98, "in_the_perfect_film": "O at 2.05, 2.10, 2.13, 2.24 and 2.39 Å; nearest metal In at 3.27 Å", "moved_from_there_Å": 0.37, "spin_in_s,_p_and_d": {"r²SCAN": "0.005 0.002 0.000", "LAK": "0.004 0.002 0.000", "HSE06": "0.005 0.002 0.000"}, "isotropic_coupling_MHz": {"r²SCAN": 151, "LAK": 123, "HSE06": 141}, "principal_values_MHz": {"r²SCAN": [149, 149, 155], "LAK": [121, 121, 128], "HSE06": [138, 139, 146]}}, {"nucleus": "¹¹⁵In of atom 59", "neighbours": "O at 2.07, 2.12, 2.17, 2.19 and 2.20 Å; nearest metal In at 3.19 Å", "from_the_defect_Å": 3.43, "in_the_perfect_film": "O at 2.08, 2.11, 2.15, 2.15 and 2.19 Å; nearest metal In at 3.20 Å", "moved_from_there_Å": 0.11, "spin_in_s,_p_and_d": {"r²SCAN": "0.004 0.000 0.000", "LAK": "0.004 0.000 0.000", "HSE06": "0.005 0.000 0.000"}, "isotropic_coupling_MHz": {"r²SCAN": 130, "LAK": 100, "HSE06": 128}, "principal_values_MHz": {"r²SCAN": [129, 131, 132], "LAK": [99, 100, 101], "HSE06": [127, 128, 130]}}], "ESR_pattern's_standard_deviation_mT": {"whole": {"r²SCAN": 201.7, "LAK": 200.8, "HSE06": 216.1}, "without_the_nucleus_that_adds_most": {"r²SCAN": 94.5, "LAK": 88.7, "HSE06": 98.8}}, "run_times": ["r²SCAN single point with spin, and hyperfine couplings, in VASP (179 atoms): 2,345 s on 16 vCPUs (AMD EPYC).", "LAK single point with spin, and hyperfine couplings, in VASP (179 atoms): 3,032 s on 16 vCPUs (Intel Xeon).", "HSE06 single point with spin, and hyperfine couplings, in VASP (179 atoms): 2,462 s on 32 vCPUs (AMD EPYC)."]}